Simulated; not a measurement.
{"formula": "NiPtS4", "space_group": "C2/m", "property": "electric field gradients and quadrupole couplings", "method": {"name": "r²SCAN+rVV10", "program": "our DFT code", "known_error": "In our tests on 74 crystals, 83 quadrupole couplings of various elements lay typically 10% from the measured ones, and within 25% four times in five, though small ones can be far off."}, "notes": ["The gradients are for atoms at rest. Vzz is the tensor's principal value of largest size. A coupling is the size of eQVzz/h, for the isotope's tabulated quadrupole moment Q (Stone, IAEA, INDC(NDS)-0833, 2021). A site's number counts its element's sites in the structure's order.", "Spin–orbit coupling is left out, which can move the gradients at and beside Pt. In our tests it moved some heavy elements' by next to nothing, and Bi's in Bi₂Se₃ by over half.", "The gradient at Ni is less sure than the known error says. In our repeats of gradients over 0.3 × 10²¹ V/m² that passed our other checks, our DFT code's and VASP's sizes differed by over a quarter at 17 of 48 sites of Ni and 12 of 44 of Ir, against 4% of all others."], "caution": "Some of these results are doubtful; see the notes after them.", "values": {"sites": {"Ni": {"Vzz_1e21_V_per_m2": 0.95, "asymmetry": 0.65, "isotope": "61Ni", "quadrupole_coupling_size_MHz": 3.7, "highest_NQR_line_MHz": 1.98}, "Pt": {"Vzz_1e21_V_per_m2": null}, "S1": {"Vzz_1e21_V_per_m2": -3.23, "asymmetry": 0.69, "Vzz_axis": "at 53° to its shortest bond (to Ni)", "isotope": "33S", "quadrupole_coupling_size_MHz": 5.42, "highest_NQR_line_MHz": 2.92}, "S2": {"Vzz_1e21_V_per_m2": 2.1, "asymmetry": 0.77, "Vzz_axis": "along c", "isotope": "33S", "quadrupole_coupling_size_MHz": 3.52, "highest_NQR_line_MHz": 1.92}}}, "structure": {"cell": {"a": 11.635, "b": 3.466, "c": 5.966, "beta": 120.49}, "sites": [["Ni", "2a", 0, 0, 0], ["Pt", "2d", 0, 0.5, 0.5], ["S", "4i", 0.1206, 0, 0.4403], ["S", "4i", 0.3821, 0, 0.0372]], "relaxed_in": "r²SCAN+rVV10", "starting_structure": "a calculated one from the Alexandria database"}, "ground_state": {"method": "r²SCAN+rVV10", "program": "our DFT code", "energy_above_hull_meV_per_atom": 78, "magnetic_order": "none"}, "notes_on_the_results": {"notes": ["In 10²¹ V/m², Vzz comes out as +8.62 (asymmetry 0.55) at Pt. That isn't given as a value, since it's what is left of large parts that cancel, on which our codes have disagreed.", "By Löwdin's projections, S1's p orbital along the axis of Vzz holds 1.52 electrons, and the two across it 1.44 each on average; S2's p orbital along the axis of Vzz holds 1.44 electrons, and the two across it 1.49 each on average. These counts move charge from anions to cations, so they compare only between sites with like neighbours, and to about 0.03 electron. In our tests an imbalance of under 0.2 electron followed the gradient poorly.", "At Ni, a coarser mesh of k-points may change the gradient by up to a quarter, or by 0.04 × 10²¹ V/m² where it is small."]}, "run_times": {"this_property": ["Our DFT code, r²SCAN+rVV10 single point with electric field gradients, 2 runs (6 atoms): 12 s (1,980 k-points) and 23 s (3,888 k-points) on 16 vCPUs (AMD EPYC).", "Our DFT code, r²SCAN+rVV10 single point (6 atoms, 960 k-points): 14 s on 16 vCPUs (AMD EPYC).", "Together these used 13 vCPU-minutes."]}}